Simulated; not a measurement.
{"step": "CH2NH* → CH2N* + H*", "face": "Ni(111)", "about": "Part of a network of reactions for the thermal atomic layer deposition of Ni on itself. The slab was cut from the crystal at rev-vdW-DF2's lattice (a = 3.497 Å), and is 6.1 Å thick, with its lowest 50% of atoms held. It's a magnet in rev-vdW-DF2, with up to 0.7 μB on an atom, and the learned potentials that proposed its structures take no spin. In rev-vdW-DF2's tests of this slab with Cl, CO and an adatom, a finer k-mesh than the energies' moved an energy of adsorption by up to 0.01 eV (0.8%), a wider cell (where the site was the same) by 0.007 eV (0.4%), and more held layers by 0.01 eV (0.6%), where the percentages are of those energies' mean size. r²SCAN+rVV10 makes the clean slab a stronger magnet than rev-vdW-DF2 does (0.81 μB an atom against 0.65), and can stand apart on it: counted from CH₄ and H₂, it puts a C atom 0.48 eV higher, against at most 0.13 on the pure metals without spin.", "method": "Plane-wave PAW DFT in our DFT code. rev-vdW-DF2 made the structures and vibrations, from starts that learned potentials proposed, and r²SCAN+rVV10, optB88-vdW and RPBE are single points on those structures. optB88-vdW is close kin to rev-vdW-DF2, so their agreement shows little, and RPBE has no dispersion, so it binds large fragments too weakly. A star marks what is adsorbed. Each fragment is alone in its cell on a clean face, where a film that grows is crowded and rough. Energies are electronic, with no zero-point energy unless they say so. The slab is Ni64, with its lowest 32 atoms held, in a cell of 0.85 nm² by 22.5 Å, with a dipole correction. Its k-mesh is 2×2 shifted for structures and 3×3 shifted for energies, which are extrapolated from a Gaussian smearing of 0.2 eV. Each energy had a search for lower electronic states. rev-vdW-DF2's also tested for a magnet, and the other methods have spin only where it found one. Wavenumbers are with the slab held still, so by the reduced mass the stretch of a bond to one of its atoms is too low, by up to about half where that atom is much the lighter. Reactants and products are each at their lowest found, and apart, from runs that aren't among those timed here. Free molecules and solids were relaxed in rev-vdW-DF2 too, in cells and meshes of their own, and each method has one cutoff for them and the slab. Atoms count as bonded within 1.22 times the sum of their covalent radii plus 0.1 Å, and hollows of different stacking aren't told apart.", "search": "The learned potential PET-MAD began 18 scans and 40 guesses with the bonds half made, and refined the lowest, which it also tried at 24 other places. Another learned potential climbed from 32 copies of the lowest tops. DFT tried 2 of the lowest paths, and a lower one may exist. Moves between sites and conformers are taken to be faster than the step. One calculator jumped between all these structures, which is the likely cause of any warning on its trajectory's energy.", "known_errors": ["Against 15 barriers of small molecules on Ru, Rh, Ir and NiAl, derived from measurements (three are those of functionals that match molecular beams, one of them RPBE), the mean absolute error was 0.41 eV (46% of the mean size) in rev-vdW-DF2, 0.50 (55%) in r²SCAN+rVV10, 0.35 (39%) in optB88-vdW and 0.16 (18%) in RPBE. On average rev-vdW-DF2 put the 7 from the gas 0.56 eV (77%) too low, the 5 splittings on the surface 0.29 eV (31%) too low and the 3 recombinations 0.28 eV (22%) too high. In rev-vdW-DF2, 29 differences between them of over 0.2 eV (0.87 on average) were 58% off, and 86% had the right sign. So rev-vdW-DF2 missed our pass mark (0.2 eV and 25%, with differences under 50% off and 85% right in sign). RPBE met it. Trends between faces are barely tested. No measured case had a halogen, a precursor or a large ligand, or was on Mo or a silicide.", "A random 162 steps were searched again on PET-MAD alone, about three times as hard and from another seed. In rev-vdW-DF2 its top was over 0.1 eV lower (about 14% of a typical barrier) in 24, and that much higher in 11. Only 10 of the lower ones were converged saddles that lead to the products, and those were at most 0.5 eV lower.", "As a test of the program alone, VASP made r²SCAN+rVV10 single points on the same structures for 1099 steps of smaller fragments without spin. Its barriers differed from our DFT code's by a mean 0.004 eV (0.6% of their mean size), and by at most 0.03."], "outcome": "The top is a saddle that was converged on DFT's forces, with a negative curvature along its mode. DFT relaxations from its two sides gave the structures before and after it. Those could stop at 0.05 eV/Å, so either may be a shelf and no true minimum.", "top_above_the_reactants_eV": {"rev-vdW-DF2": 0.69, "r²SCAN+rVV10": 0.78, "optB88-vdW": 0.68, "RPBE": 0.73, "range": "0.10 eV, 14% of their mean size (0.10 eV without RPBE)"}, "top_above_the_free_molecule_eV": {"rev-vdW-DF2": -0.66, "r²SCAN+rVV10": -0.84, "optB88-vdW": -0.55, "RPBE": 0.33, "range": "1.17 eV, 197% of their mean size (0.29 eV without RPBE)", "signs": "differ, but only by RPBE's"}, "reaction_energy_eV": {"rev-vdW-DF2": -0.52, "r²SCAN+rVV10": -0.47, "optB88-vdW": -0.54, "RPBE": -0.48, "range": "0.07 eV, 14% of their mean size (0.07 eV without RPBE)", "signs": "agree"}, "rates": {"about": "By transition-state theory, at kT/h over the highest in free energy of the top and the two sides, with no tunnelling, diffusion or count of equivalent paths. Where two fragments meet, a constant is per site, and is to be multiplied by both coverages. The adsorbate's atoms vibrate harmonically on a rigid slab, with imaginary modes and those under 50 cm⁻¹ raised to that, which understates the entropy of what is loosely bound.", "°C": [200, 300, 400], "forward": {"rev-vdW-DF2_zero_point_change_to_the_top_eV": -0.13, "rev-vdW-DF2_prefactor_over_the_top_at_300_°C_per_s": "1.0e+13", "log10_rate_constant_per_s": {"rev-vdW-DF2": [7.0, 8.1, 8.9], "r²SCAN+rVV10": [6.1, 7.3, 8.2], "optB88-vdW": [7.0, 8.1, 8.9], "RPBE": [6.5, 7.7, 8.6], "range": [0.9, 0.8, 0.7], "range_without_RPBE": [0.9, 0.8, 0.7]}}, "backward": {"rev-vdW-DF2_zero_point_change_to_the_top_eV": -0.03, "rev-vdW-DF2_prefactor_over_the_top_at_300_°C_per_s": "1.2e+13", "log10_rate_constant_per_s": {"rev-vdW-DF2": [0.6, 2.8, 4.4], "r²SCAN+rVV10": [0.1, 2.4, 4.0], "optB88-vdW": [0.4, 2.6, 4.2], "RPBE": [0.4, 2.7, 4.3], "range": [0.5, 0.4, 0.4], "range_without_RPBE": [0.5, 0.4, 0.4]}}, "from_the_gas": {"about": "Of an ideal gas that is trapped at every collision, and then either leaves or takes this step, on 15 sites a nm².", "collisions_per_site_and_s_at_10_Pa": [15000.0, 14000.0, 13000.0], "log10_chance_per_collision": {"rev-vdW-DF2": [0.0, 0.0, 0.0], "r²SCAN+rVV10": [0.0, 0.0, 0.0], "optB88-vdW": [0.0, 0.0, -0.1], "RPBE": [-7.1, -6.6, -6.2], "range": [7.1, 6.6, 6.2], "range_without_RPBE": [0.0, 0.0, 0.1]}}}, "in_rev-vdW-DF2": {"apart": {"CH2NH*": "C to 2 Ni; H to 1 Ni; N to 2 Ni", "CH2N*": "C to 1 Ni; N to 3 Ni", "H*": "H to 3 Ni"}, "along_the_path": {"before": {"eV_against_the_top_on_the_structures_mesh": -0.69, "parting_N4–H5_Å": 1.02, "bonded": "C to 2 Ni; H to 1 Ni; N to 2 Ni"}, "top": {"eV_against_the_top_on_the_structures_mesh": 0.0, "parting_N4–H5_Å": 1.47, "bonded": "C to 1 Ni; N to 3 Ni; H to 1 Ni"}, "after": {"eV_against_the_top_on_the_structures_mesh": -1.18, "parting_N4–H5_Å": 2.95, "bonded": "C to 1 Ni; N to 3 Ni; H to 3 Ni"}}, "at_the_top": {"bonds_to_the_slab_Å": {"C1–Ni(s)": [2.02], "N4–Ni(s)": [1.87, 1.89, 1.96], "H5–Ni(s)": [1.51]}, "own_bonds_Å": {"C1–H2": 1.09, "C1–H3": 1.09, "C1–N4": 1.37}, "bader_charge_e": -0.45, "bader_charges_e": {"C1": 0.35, "H2": 0.06, "H3": 0.07, "N4": -1.02, "H5": 0.09}, "work_function_eV": {"clean": 5.33, "with_it": 4.74}, "d_band_centre_of_the_bonded_atoms_when_clean_eV": -1.46, "moment_of_the_cell_μB": {"clean": 41.45, "with_it": 40.47}, "largest_move_of_a_slab_atom_Å": 0.14, "wavenumbers_cm-1": "1032i 165 236 348 364 430 510 648 891 1091 1226 1434 1809 2989 3085", "structure_Å": "C1 0.00 0.00 2.09; H2 0.92 -0.28 2.61; H3 -0.95 -0.28 2.56; N4 0.00 1.10 1.28; H5 1.17 1.93 1.59; Ni(s) 0.03 -0.48 0.12; Ni(s) -1.27 1.78 0.08; Ni(s) 1.31 1.77 0.09"}}, "notes": ["No barrier was sought between the gas and its adsorbed state."], "run_times": ["a search for a fragment's poses with the learned potential PET-MAD (69 atoms): 206 s on 16 vCPUs (Intel Xeon).", "a search for a step's saddles with the learned potential PET-MAD (69 atoms): 814 s on 16 vCPUs (AMD EPYC).", "rev-vdW-DF2 search for a saddle and its ends in our DFT code, with the learned potential PET-MAD choosing the steps (69 atoms): 938 s on 16 vCPUs (AMD EPYC).", "rev-vdW-DF2 relaxation of a slab in our DFT code (64 atoms): 78 s on 16 vCPUs (AMD EPYC).", "rev-vdW-DF2 single point on a slab in our DFT code, with a search for lower electronic states, 3 runs (64 to 69 atoms): 145 to 299 s each on 16 vCPUs (AMD EPYC, Intel Xeon).", "r²SCAN+rVV10 single point on a slab in our DFT code, with a search for lower electronic states, 2 runs (64 to 69 atoms): 550 to 1,443 s each on 16 vCPUs (Intel Xeon).", "optB88-vdW single point on a slab in our DFT code, with a search for lower electronic states, 2 runs (64 to 69 atoms): 158 to 282 s each on 16 vCPUs (AMD EPYC, Intel Xeon).", "RPBE single point on a slab in our DFT code, with a search for lower electronic states, 2 runs (64 to 69 atoms): 243 to 316 s each on 16 vCPUs (Intel Xeon).", "searches for saddles and their ends with a learned potential, and not DFT (69 atoms): 19 s on one shared H100.", "rev-vdW-DF2 force constants of an adsorbate by finite differences in our DFT code (69 atoms): 1,488 s on 16 vCPUs (Intel Xeon)."]}